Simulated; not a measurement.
{"formula": "AsPO4", "space_group": "Pnma", "property": "core-level binding energy in X-ray photoemission", "of": {"line": "P 2p3/2"}, "method": {"name": "HSE06 without the valence electrons' spin–orbit coupling, with a core electron taken out of one atom in a supercell of 48 atoms, and the valence electrons relaxed (ΔSCF)", "program": "our DFT code", "known_error": "In our tests without moments, this calculation in HSE06 missed 25 measured lines of B to Ti by 0.45 eV on average, mostly on the low side."}, "notes": ["The hole leaves the supercell charged. Our DFT code adds 0.76 eV for its periodic images, with the electrons' permittivity of 3.1 to 3.5 that it gives in r²SCAN.", "Counted from the valence band's top, an energy tells as much of that top as of the atom's charge, and a spectrum that is counted from the Fermi level would lie higher.", "The energies are the calculation's own, with no measured line to set their scale. In the supercell, our DFT code's search for a lower state of the electrons was off. Satellites, vibrations and surfaces are left out.", "The remaining notes are on the crystal's structure and ground state.", "The gap in r²SCAN+rVV10 is typically 20 to 30% too narrow, by our tests."], "structure": {"cell": {"a": 8.301, "b": 5.04, "c": 7.108}, "sites": [["As", "4c", 0.2494, 0.25, 0.1998], ["P", "4c", 0.0782, 0.25, 0.819], ["O", "4c", 0.2333, 0.25, 0.9457], ["O", "4c", 0.4208, 0.25, 0.5827], ["O", "8d", 0.0971, 0.0043, 0.6863]], "relaxed_in": "r²SCAN+rVV10", "starting_structure": "a measured one from the Crystallography Open Database"}, "values": {"binding_energy_from_the_valence_band_top_eV": 130.38, "counted_from": "the valence band's top"}, "ground_state": {"method": "r²SCAN+rVV10", "program": "our DFT code", "energy_above_hull_meV_per_atom": 0, "magnetic_order": "none"}, "notes_on_the_results": {"notes": ["The same calculation in plain r²SCAN gives 132.90 eV. Part of that difference is the core's own, and alike in all of the element's crystals.", "The remaining notes are on the crystal's structure and ground state.", "An estimate puts this formula's other structure higher. It rests on a stored DFT result in VASP's r²SCAN+D4, shifted by a fit to the scale of our DFT code's r²SCAN+rVV10. Only the shift depends on a structure that a learned potential relaxed."]}, "run_times": {"this_property": ["Our DFT code, HSE06 single point (24 atoms, 18 k-points): 22 s on 16 vCPUs (AMD EPYC).", "Our DFT code, r²SCAN DFPT permittivity and Born charges with their ground state (24 atoms, 36 k-points, further k-points of its own for the field's response): 15 s on 16 vCPUs (AMD EPYC).", "pydefect, image-charge correction: 2 s on 4 vCPUs (Intel Xeon).", "Our DFT code, HSE06 ΔSCF core-level binding energy from a ground state and a spin-polarised core-hole run (48 atoms, 9 k-points): 7.9 min on 16 vCPUs (AMD EPYC).", "Our DFT code, r²SCAN+rVV10 single point (24 atoms, 18 k-points): 8 s on 4 vCPUs (AMD EPYC).", "Our DFT code, r²SCAN single point (24 atoms, 18 k-points): 8 s on 4 vCPUs (AMD EPYC).", "Our DFT code, r²SCAN ΔSCF core-level binding energy from a ground state and a spin-polarised core-hole run (48 atoms, 9 k-points): 37 s on 16 vCPUs (AMD EPYC).", "Together these used 2.5 vCPU-hours."]}}